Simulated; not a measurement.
{"material": "amorphous SiO₂/largely crystalline HfO₂ with an oxide layer of 75% Ba and 25% Yb", "family": "dipole layers between amorphous silica and largely crystalline hafnia", "design": {"dopant": "Yb", "codopant": "Ba", "share": 75}, "added_cations_1e14_per_cm2": {"Ba": 5.44, "Yb": 1.81}, "method": "Learned potentials made this structure. NEP89 quenched the two films, and PET-MAD relaxed them, and then, with every mass set to 25 u, melted the middle of the stack at 5000 K, held it at 3200 K for 4.5 ps, cooled it to 1400 K in 9 ps and then to 100 K, and relaxed it. r²SCAN in VASP at 420 eV (PAW, Γ point, dipole correction) then relaxed it for up to 12 steps, towards 0.12 eV/Å. Atoms tagged 0 stayed where the potentials put them, and those tagged 2 moved as one body. A threshold shift is the vacuum step of a blank, which is the same stack with a layer of HfO₂, less this stack's. The learned potential is poor for open 4f shells, so it melted Lu in place of Yb, and only the DFT relaxation tells the two apart. There Yb is trivalent, with its 4f electrons held in the core, so their levels are left out of the gap. Our DFT code has no PAW file of Eu, Gd or Yb with 4f in the core, so VASP calculated these cells. The undoped ones are our DFT code's.", "check_against_measurements": "This method missed its check: for six elements, differences between mean shifts were 0.32 V off, where 0.25 was allowed and predicting no change gives 0.44. That supports a large change's direction, and not its size. The other quantities are unchecked. No measured shift was compared for Ba. No measured shift was compared for Yb.", "limits": "There is no silicon channel, gate metal or fixed charge, and the layer was put at the interface by hand. The potentials have no explicit long-range electrostatics. PET-MAD's energies favour large dipoles more than r²SCAN's do, so it probably exaggerates differences between layers. The slab's free faces can set its gap. The melt's height is fixed by an assumed volume for each oxide, which the added thickness mostly repeats.", "note": "This is one small glass. Its step scatters from glass to glass by 0.6 to 1.2 V, depending on the layer, so only the mean of many is a prediction. A state's shares are of its weight inside VASP's PAW spheres, and another division would give other shares.", "zero_of_the_shifts": "The blank only adds HfO₂ to HfO₂, which should shift nothing, yet its vacuum step lies 0.26 ± 0.05 V from that of the stack with no layer, for an unknown cause. So the zero of these shifts is unsure by about that much, and those from the blank were mostly more negative than the measured ones.", "threshold_shift_of_all_cells_V": {"mean": -1.179, "standard_error": 0.086, "cells": 127, "mean_from_the_stack_with_no_layer": -0.911}, "r2SCAN": {"vacuum_step_hafnia_less_silica_eV": -0.25, "slab_gap_eV": 4.17, "highest_filled_state_shares": {"O": 0.94, "Si": 0.0, "Hf": 0.05, "Ba": 0.01, "Yb": 0.01}, "lowest_empty_state_shares": {"O": 0.39, "Si": 0.14, "Hf": 0.23, "Ba": 0.1, "Yb": 0.14}, "threshold_shift_V": -1.145, "largest_force_left_eV_per_angstrom": 0.389, "dopants": {"Ba": {"effective_coordination_number": 6.13, "oxygen_bond_angstrom": 2.735, "share_of_its_oxygens_on_Si": 0.41, "share_of_its_oxygens_on_Hf": 0.66}, "Yb": {"effective_coordination_number": 4.63, "oxygen_bond_angstrom": 2.161, "share_of_its_oxygens_on_Si": 0.45, "share_of_its_oxygens_on_Hf": 0.45}}, "Si_O_Si_bridges": 43, "oxygens_on_one_Si": 10, "O_O_bonds": 0}, "structure_from_the_learned_potentials": {"cell_angstrom": [10.5, 10.5, 30.0], "elements": "O O Si O Si O O O O O Si Si O O O O O O O Si O O Si O O O O O Si O O O O Si O Si O Si O O Si O O O Si O O O Si O Si Si Si Si Si O O O O O O O O O Si Si Si Si O Si O Si O O O Hf O O O O O O O Hf Hf O O O O O Hf Hf O O O O O O Hf Hf O O Hf O Hf O O Hf Hf O Hf Hf O O Hf O Hf O O Hf O O O O O O Hf O Hf O O Hf O O O Hf O Hf Hf O O Hf Hf O O O Ba Ba O O O Ba O Ba Ba O Ba Yb O Yb O", "tags": "11101100100001111100010011001010101110101001101101000000001100000111111121221212111222211121221111211111122112211222122221212222112211121122211211111111111111111", "positions_angstrom": [[2.792, 3.9, 12.731], [10.18, 4.698, 9.723], [2.302, 0.313, 9.716], [2.556, 7.418, 8.958], [0.221, 1.64, 11.476], [9.112, 9.977, 14.834], [2.048, 0.667, 8.131], [3.734, 3.728, 6.198], [1.42, 9.537, 10.127], [0.396, 8.59, 7.914], [4.088, 7.032, 8.608], [5.14, 9.681, 7.079], [4.251, 5.845, 7.52], [10.154, 0.494, 12.51], [5.207, 0.271, 12.311], [9.441, 2.211, 14.37], [0.251, 7.3, 10.153], [0.667, 5.55, 12.035], [7.866, 5.01, 7.809], [4.957, 4.532, 6.882], [5.914, 10.472, 8.28], [8.275, 10.436, 9.501], [1.022, 4.642, 8.772], [4.654, 8.32, 7.818], [7.048, 1.715, 11.011], [6.244, 9.125, 10.447], [7.579, 8.41, 8.109], [7.849, 2.363, 8.548], [9.113, 0.725, 13.808], [9.134, 9.117, 6.037], [1.722, 1.375, 10.803], [1.551, 3.405, 7.86], [7.115, 4.352, 10.208], [1.189, 8.236, 9.262], [3.939, 0.548, 15.769], [10.149, 5.964, 10.763], [4.448, 8.339, 11.932], [7.139, 3.821, 8.628], [3.351, 6.143, 11.89], [9.204, 5.132, 5.666], [2.247, 4.938, 11.667], [6.347, 9.361, 6.004], [3.873, 10.435, 6.406], [2.158, 4.775, 9.996], [4.906, 9.69, 11.16], [7.524, 7.031, 5.922], [6.074, 6.061, 12.053], [5.549, 2.595, 13.212], [2.306, 0.413, 6.548], [3.825, 10.39, 10.148], [7.704, 5.474, 6.26], [7.001, 9.549, 9.104], [0.225, 5.644, 6.053], [2.143, 3.384, 6.318], [7.676, 8.526, 6.484], [5.615, 3.677, 8.099], [6.231, 4.824, 5.854], [2.024, 1.841, 5.814], [4.979, 6.68, 9.87], [9.691, 1.882, 10.277], [0.423, 7.21, 5.597], [0.58, 5.734, 7.647], [1.295, 9.807, 5.882], [1.266, 4.502, 5.489], [0.193, 8.676, 6.322], [4.733, 6.805, 11.449], [7.459, 5.214, 11.554], [8.192, 1.497, 9.878], [8.63, 6.3, 11.166], [1.789, 4.572, 16.798], [7.528, 0.716, 13.344], [6.372, 1.47, 12.485], [9.187, 6.911, 22.677], [8.046, 2.962, 19.498], [7.437, 9.664, 24.45], [5.69, 8.375, 24.07], [6.011, 6.666, 16.225], [2.192, 4.391, 22.487], [2.939, 2.953, 19.733], [3.941, 1.981, 24.509], [10.105, 1.173, 18.254], [4.026, 0.386, 20.892], [6.996, 8.18, 20.722], [9.194, 3.132, 24.075], [0.439, 0.547, 22.976], [5.695, 4.383, 22.49], [0.443, 1.981, 24.504], [0.254, 8.406, 17.136], [2.6, 7.917, 18.508], [1.791, 3.011, 17.248], [9.188, 8.376, 24.069], [2.448, 9.455, 20.34], [3.934, 9.665, 24.444], [7.438, 7.224, 24.497], [6.521, 3.805, 16.415], [0.631, 8.511, 20.263], [5.952, 0.67, 18.806], [0.449, 5.729, 20.853], [7.439, 5.792, 22.97], [8.94, 8.68, 20.528], [9.235, 6.957, 19.584], [5.362, 5.434, 18.678], [5.54, 6.781, 20.284], [3.875, 5.577, 20.836], [6.883, 5.367, 17.41], [3.936, 7.226, 24.496], [3.939, 4.421, 24.442], [1.246, 1.756, 19.267], [0.582, 7.258, 18.681], [0.435, 9.666, 24.441], [3.938, 5.794, 22.97], [9.792, 10.154, 16.762], [7.451, 0.279, 20.859], [7.443, 1.979, 24.511], [3.94, 0.547, 22.982], [0.441, 4.422, 24.438], [2.068, 4.615, 20.328], [5.693, 9.634, 22.492], [2.19, 6.914, 22.672], [5.694, 3.129, 24.077], [2.192, 1.661, 22.688], [8.757, 5.127, 18.067], [5.689, 6.908, 22.68], [8.792, 9.582, 18.816], [2.187, 9.637, 22.486], [9.191, 4.386, 22.487], [2.192, 3.133, 24.073], [5.692, 1.658, 22.695], [4.171, 7.001, 17.356], [5.443, 8.076, 18.64], [9.19, 1.662, 22.691], [7.441, 0.544, 22.983], [0.878, 0.566, 20.806], [0.921, 0.341, 15.942], [3.829, 8.257, 15.973], [2.188, 8.378, 24.066], [1.444, 5.402, 18.264], [5.638, 9.766, 20.272], [0.438, 5.796, 22.965], [7.444, 4.42, 24.445], [9.183, 9.637, 22.49], [9.093, 4.781, 20.07], [7.99, 1.006, 18.946], [0.44, 7.226, 24.492], [0.297, 3.444, 19.922], [0.699, 4.714, 15.564], [4.388, 2.341, 17.342], [5.106, 4.803, 14.287], [4.144, 8.314, 20.75], [7.267, 5.507, 20.802], [0.467, 2.947, 12.312], [2.85, 1.507, 13.611], [3.287, 5.2, 16.48], [6.145, 9.664, 15.652], [5.528, 3.098, 20.42], [2.501, 0.178, 18.661], [9.391, 3.058, 16.758], [2.5, 9.745, 16.733], [7.951, 0.73, 16.926], [10.066, 4.135, 13.66], [8.076, 4.485, 12.849]]}, "structure_after_r2SCAN": {"cell_angstrom": [10.5, 10.5, 30.0], "elements": "O O Si O Si O O O O O Si Si O O O O O O O Si O O Si O O O O O Si O O O O Si O Si O Si O O Si O O O Si O O O Si O Si Si Si Si Si O O O O O O O O O Si Si Si Si O Si O Si O O O Hf O O O O O O O Hf Hf O O O O O Hf Hf O O O O O O Hf Hf O O Hf O Hf O O Hf Hf O Hf Hf O O Hf O Hf O O Hf O O O O O O Hf O Hf O O Hf O O O Hf O Hf Hf O O Hf Hf O O O Ba Ba O O O Ba O Ba Ba O Ba Yb O Yb O", "tags": "11101100100001111100010011001010101110101001101101000000001100000111111121221212111222211121221111211111122112211222122221212222112211121122211211111111111111111", "positions_angstrom": [[2.811, 3.87, 12.691], [10.173, 4.694, 9.711], [2.306, 0.308, 9.715], [2.556, 7.418, 8.958], [0.24, 1.637, 11.443], [9.148, 9.907, 14.735], [2.048, 0.667, 8.131], [3.734, 3.728, 6.198], [1.405, 9.542, 10.122], [0.396, 8.59, 7.914], [4.088, 7.032, 8.608], [5.14, 9.681, 7.079], [4.251, 5.845, 7.52], [10.182, 0.458, 12.444], [5.189, 0.287, 12.276], [9.446, 2.168, 14.278], [0.258, 7.29, 10.147], [0.66, 5.532, 12.017], [7.866, 5.01, 7.809], [4.957, 4.532, 6.882], [5.914, 10.472, 8.28], [8.275, 10.438, 9.494], [1.022, 4.642, 8.772], [4.654, 8.32, 7.818], [7.046, 1.73, 11.0], [6.234, 9.12, 10.435], [7.579, 8.41, 8.109], [7.849, 2.363, 8.548], [9.123, 0.672, 13.734], [9.134, 9.117, 6.037], [1.741, 1.388, 10.778], [1.551, 3.405, 7.86], [7.098, 4.37, 10.192], [1.189, 8.236, 9.262], [3.966, 0.443, 15.709], [10.142, 5.961, 10.754], [4.451, 8.337, 11.94], [7.139, 3.821, 8.628], [3.328, 6.149, 11.866], [9.204, 5.132, 5.666], [2.245, 4.926, 11.658], [6.347, 9.361, 6.004], [3.873, 10.435, 6.406], [2.156, 4.771, 9.984], [4.896, 9.685, 11.155], [7.524, 7.031, 5.922], [6.067, 6.072, 12.039], [5.6, 2.578, 13.243], [2.306, 0.413, 6.548], [3.82, 10.342, 10.114], [7.704, 5.474, 6.26], [7.001, 9.549, 9.104], [0.225, 5.644, 6.053], [2.143, 3.384, 6.318], [7.676, 8.526, 6.484], [5.615, 3.677, 8.099], [6.231, 4.824, 5.854], [2.024, 1.841, 5.814], [4.975, 6.685, 9.87], [9.699, 1.891, 10.254], [0.423, 7.21, 5.597], [0.58, 5.734, 7.647], [1.295, 9.807, 5.882], [1.266, 4.502, 5.489], [0.193, 8.676, 6.322], [4.718, 6.807, 11.449], [7.446, 5.229, 11.536], [8.196, 1.499, 9.879], [8.623, 6.309, 11.148], [1.835, 4.518, 16.669], [7.542, 0.644, 13.272], [6.374, 1.448, 12.478], [9.225, 6.889, 22.49], [8.102, 2.948, 19.314], [7.476, 9.642, 24.263], [5.728, 8.353, 23.884], [6.058, 6.642, 16.094], [2.23, 4.37, 22.3], [2.98, 2.927, 19.565], [3.98, 1.959, 24.322], [10.155, 1.148, 18.115], [4.062, 0.358, 20.712], [7.038, 8.166, 20.547], [9.232, 3.111, 23.888], [0.477, 0.526, 22.789], [5.734, 4.361, 22.303], [0.481, 1.96, 24.317], [0.3, 8.381, 17.026], [2.644, 7.851, 18.364], [1.842, 2.949, 17.09], [9.226, 8.354, 23.882], [2.485, 9.413, 20.191], [3.973, 9.644, 24.258], [7.477, 7.202, 24.31], [6.575, 3.79, 16.322], [0.67, 8.484, 20.101], [6.006, 0.626, 18.628], [0.505, 5.712, 20.667], [7.477, 5.77, 22.784], [8.988, 8.635, 20.371], [9.282, 6.931, 19.423], [5.404, 5.426, 18.522], [5.58, 6.767, 20.125], [3.908, 5.561, 20.66], [6.938, 5.365, 17.281], [3.975, 7.204, 24.31], [3.977, 4.399, 24.256], [1.292, 1.721, 19.122], [0.629, 7.209, 18.554], [0.473, 9.645, 24.254], [3.976, 5.773, 22.784], [9.848, 10.119, 16.652], [7.472, 0.283, 20.691], [7.482, 1.957, 24.325], [3.978, 0.526, 22.796], [0.479, 4.4, 24.251], [2.112, 4.574, 20.176], [5.731, 9.612, 22.305], [2.228, 6.892, 22.486], [5.732, 3.108, 23.89], [2.23, 1.64, 22.502], [8.815, 5.118, 17.909], [5.727, 6.886, 22.493], [8.852, 9.57, 18.68], [2.225, 9.616, 22.3], [9.23, 4.365, 22.3], [2.23, 3.111, 23.886], [5.731, 1.636, 22.508], [4.189, 6.934, 17.23], [5.473, 8.052, 18.477], [9.228, 1.64, 22.504], [7.479, 0.523, 22.797], [0.899, 0.544, 20.648], [0.97, 0.288, 15.794], [3.828, 8.142, 15.824], [2.226, 8.356, 23.879], [1.478, 5.357, 18.109], [5.676, 9.745, 20.112], [0.477, 5.775, 22.778], [7.482, 4.398, 24.258], [9.222, 9.615, 22.303], [9.144, 4.752, 19.912], [8.035, 0.975, 18.804], [0.478, 7.204, 24.306], [0.35, 3.414, 19.768], [0.734, 4.674, 15.451], [4.447, 2.282, 17.202], [5.09, 4.779, 14.232], [4.191, 8.298, 20.578], [7.318, 5.488, 20.622], [0.467, 2.946, 12.279], [2.723, 1.484, 13.728], [3.338, 5.134, 16.359], [6.186, 9.564, 15.638], [5.574, 3.077, 20.249], [2.499, 0.118, 18.519], [9.417, 3.031, 16.671], [2.51, 9.634, 16.61], [8.015, 0.694, 16.792], [10.048, 4.138, 13.624], [8.056, 4.478, 12.816]]}, "run_times": ["melt and quench of 2 cells with the learned potential PET-MAD, 64 runs (161 atoms): 2,278 to 5,481 s each on 4 vCPUs (AMD EPYC, Intel Xeon).", "r²SCAN relaxation in VASP, 127 runs (161 atoms): 1,347 to 9,140 s each on 16 vCPUs (AMD EPYC, Intel Xeon).", "HSE06 single point in VASP, 4 runs (161 atoms): 1,898 to 2,344 s each on 16 vCPUs (AMD EPYC)."]}